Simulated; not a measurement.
{"formula": "YbSe", "space_group": "Fm-3m", "property": "relaxed structure and ground state", "method": {"name": "rev-vdW-DF2", "program": "VASP 6.6.1", "in_general": "The crystal is relaxed with density functional theory in VASP, a plane-wave PAW code, using rev-vdW-DF2, a nonlocal van der Waals functional, with spin. DFT starts from a learned potential's guess (PET-MAD or PET-OMat) where that lies near the starting structure, and from the starting structure too where the guess goes far. A few collinear magnetic orders are tried wherever a moment survives, and the relaxation keeps the starting symmetry unless such an order lowers it. All this is at 0 K, for perfectly ordered crystals, without zero-point energy, spin–orbit coupling or a Hubbard U. VASP gives the energies, forces and stresses, and our own optimiser moves the atoms and the cell, with the stress corrected for the finite cutoff."}, "caution": "Some of these results are doubtful; see the notes after them.", "values": {"volume_Å3_per_atom": 24.34, "density_g_per_cm3": 8.6, "formation_energy_eV_per_atom": -1.989, "band_gap_eV": 0.0, "magnetic_order": "none"}, "structure": {"cell": {"a": 5.796}, "sites": [["Yb", "4a", 0, 0, 0], ["Se", "4b", 0.5, 0.5, 0.5]], "relaxed_in": "rev-vdW-DF2", "starting_structure": "a measured one from the Crystallography Open Database", "before_relaxation": {"space_group": "Fm-3m", "cell": {"a": 5.867}, "sites": [["Yb", "4a", 0, 0, 0], ["Se", "4b", 0.5, 0.5, 0.5]]}}, "measured": ["Measured at an unlisted temperature: a = 5.867 Å (Wyckoff, Crystal Structures, volume 1, 1963; COD 9008774). The relaxed volume is 3.6% smaller."], "notes_on_the_results": {"notes": ["Relaxed YbSe: space group Fm-3m, 2 atoms in the primitive cell, 24.34 Å³ per atom, 8.60 g/cm³", "Neighbours: Yb has 6 Se at 2.90 Å [YbSe₆ octahedron]. Se has 6 Yb at 2.90 Å.", "Formation energy: −1.989 eV per atom, from fcc Yb (space group Fm-3m) and trigonal Se (space group P3_121).", "Magnetism: no moments. No lower state came from starting with parallel spins.", "Band gap (rev-vdW-DF2): none, as the valence and conduction bands overlap, by at least 0.16 eV. The density of states at the Fermi level, averaged over about 0.1 eV, is 0.50 per eV per atom. But rev-vdW-DF2 puts ytterbium's filled 4f states too high, which often closes a gap. The electrons here nearly fill whole bands, so the real crystal may well be a semiconductor."], "on_the_method": {"caveats": ["The density of states at the Fermi level, averaged over about 0.1 eV, is 0.50 per eV per atom. But rev-vdW-DF2 puts ytterbium's filled 4f states too high, which often closes a gap."]}}, "run_times": {"this_calculation": ["VASP, rev-vdW-DF2 single point, 3 runs (2 atoms, light settings): from 18 s (5×5×5 k-mesh, spin-polarised) to 21 s (9×9×9 k-mesh, spin-polarised) on 16 vCPUs, summing to 59 s.", "The learned potential PET-OMat, finite-difference Hessian to precondition DFT's relaxation, 2 runs (2 atoms): 8 s each on 4 vCPUs (AMD EPYC).", "VASP, rev-vdW-DF2 relaxation, 2 runs (2 atoms): 88 s (13×13×13 k-mesh, 3 steps) and 2.5 min (1,024 k-points, 5 steps) on 16 vCPUs.", "VASP, rev-vdW-DF2 single point with band energies (2 atoms, 1,024 k-points, bands at 96 k-points): 39 s on 16 vCPUs (Intel Xeon).", "Together these used 90 vCPU-minutes."]}}